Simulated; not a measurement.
{"formula": "SrCN2", "space_group": "R-3m", "property": "Seebeck coefficient against doping and temperature", "of": {"carriers": "holes"}, "method": {"name": "Boltzmann equation at a constant relaxation time, on HSE06's bands with spin–orbit coupling, as our own script fitted them to its levels and r²SCAN's", "program": "The DFT code and BoltzTraP2 26.3.1"}, "notes": ["BoltzTraP2 interpolated the bands from 195 k-points that symmetry leaves distinct, and misses further points near the edges by about 1 meV.", "Each mass is that of one parabolic band with as many holes and the same conductivity or Seebeck coefficient.", "The values without an axis are for grains of all orientations side by side.", "While one sign of carrier conducts, the coefficient depends on how the relaxation time changes with energy, and not on its length. The second set of values has scattering in proportion to the density of states, which in doped crystals missed measurements by more, nearly always falling short, and sometimes had the wrong sign.", "Doping only moves the Fermi level in the static crystal's bands, which is crude at 10²¹ per cm³. Phonon drag and polarons are left out, and whether the crystal can be so doped or so heated isn't calculated.", "The remaining notes are on the crystal's structure and ground state.", "The gap in r²SCAN is typically 20 to 30% too narrow, by our tests."], "caution": "Some of these results are doubtful; see the notes after them.", "values": {"net_doping_per_cm3": [1e+18, 1e+19, 1e+20, 1e+21], "seebeck_coefficient_microvolt_per_K": {"300 K": [588, 391, 208, 75], "600 K": [700, 502, 308, 143], "900 K": [768, 570, 373, 193]}, "seebeck_coefficient_with_scattering_by_density_of_states_microvolt_per_K": {"300 K": [497, 303, 139, 30], "600 K": [614, 416, 226, 69], "900 K": [678, 480, 285, 109]}, "seebeck_coefficient_by_axis_microvolt_per_K": {"a": {"300 K": [592, 396, 212, 78], "600 K": [706, 508, 314, 150], "900 K": [775, 577, 380, 199]}, "c": {"300 K": [585, 388, 205, 73], "600 K": [695, 497, 304, 139], "900 K": [763, 564, 368, 189]}}, "conductivity_over_relaxation_time_1e18_per_ohm_m_s": {"300 K": [0.025, 0.24, 2.4, 22], "600 K": [0.023, 0.23, 2.2, 20], "900 K": [0.02, 0.2, 2.0, 18]}, "conductivity_over_relaxation_time_by_axis_1e18_per_ohm_m_s": {"a": {"300 K": [0.014, 0.14, 1.4, 14], "600 K": [0.014, 0.14, 1.4, 13], "900 K": [0.012, 0.12, 1.2, 12]}, "c": {"300 K": [0.045, 0.45, 4.4, 39], "600 K": [0.04, 0.4, 4.0, 36], "900 K": [0.035, 0.35, 3.4, 31]}}, "fermi_level_below_the_valence_band_top_eV": {"300 K": [-0.1, -0.04, 0.03, 0.16], "600 K": [-0.27, -0.15, -0.03, 0.13], "900 K": [-0.48, -0.3, -0.12, 0.09]}, "conductivity_mass_in_electron_masses": {"300 K": [1.1, 1.2, 1.2, 1.3], "600 K": [1.3, 1.3, 1.3, 1.4], "900 K": [1.4, 1.4, 1.4, 1.6]}, "seebeck_mass_in_electron_masses": {"300 K": [2.1, 2.1, 2.2, 2.6], "600 K": [2.5, 2.5, 2.5, 2.9], "900 K": [2.8, 2.8, 2.8, 3.0]}, "highest_power_factor_over_relaxation_time_1e10_W_per_m_K2_s": {"300 K": 13, "600 K": 42, "900 K": 68}, "doping_at_that_power_factor_per_cm3": {"300 K": 4e+20, "600 K": 1e+21, "900 K": 1e+21}, "seebeck_coefficient_at_that_power_factor_microvolt_per_K": {"300 K": 115, "600 K": 143, "900 K": 193}, "gap_of_these_bands_eV": 4.37}, "structure": {"cell": {"a": 3.973, "c": 15.095}, "sites": [["Sr", "3a", 0, 0, 0], ["C", "3b", 0, 0, 0.5], ["N", "6c", 0, 0, 0.4185]], "relaxed_in": "r²SCAN", "starting_structure": "a measured one from the Crystallography Open Database"}, "ground_state": {"method": "r²SCAN", "program": "dft", "energy_above_hull_meV_per_atom": 0, "magnetic_order": "none"}, "notes_on_the_results": {"notes": ["The bands are r²SCAN's, corrected by a fit to HSE06's own levels at 64 k-points. Near the edges the fit misses a point that is left out of it by about 1 meV, on average.", "The bands have a gap of 4.37 eV, against a gap of 3.53 eV in r²SCAN with spin–orbit coupling.", "Within 0.3 eV of their top, the valence bands have maxima at the zone-boundary point k = (0, 0, 1.5) (one valley) and at the zone-boundary point k = (0, 0, 1.5) (one valley, 0.03 eV lower). Here k is in the reciprocal axes of the conventional cell. Valleys with a barrier of under 15 meV between them count as one.", "The highest power factor is sought among the dopings of 10¹⁷ to 10²¹ per cm³ that give the coefficient the carriers' own sign, and leave the Fermi level within 0.5 eV of the gap. At 600 and 900 K it is still rising at one of those limits."], "on_the_method": {"known_error": "In our only tests with gaps over 1 eV in r²SCAN, on three oxides and TiCoSb, whose gaps reach 2.2 eV, it fell short of all 14 measured coefficients, typically by a third."}}, "run_times": {"this_property": ["r²SCAN+SOC single point with band energies, 4 runs (4 atoms, 196 k-points): from 5 s (bands at 11 k-points) to 14 s (bands at 72 k-points) on 4 vCPUs (AMD EPYC), summing to 35 s.", "r²SCAN+SOC single point with band energies (4 atoms, 196 k-points, bands at 140 k-points): 8 s on 16 vCPUs (AMD EPYC).", "Gaussian-process model of a hybrid's correction to the bands, 3 runs: 1 s each on 4 vCPUs (AMD EPYC), summing to 3 s.", "HSE06+SOC single point with band energies, 2 runs (4 atoms, 108 k-points, light settings): 21 s (bands at 20 k-points) and 24 s (bands at 28 k-points) on 16 vCPUs (AMD EPYC).", "BoltzTraP2, band interpolation and Boltzmann transport (4 atoms, 3 bands, 195 irreducible k-points): 6 s on 4 vCPUs (AMD EPYC).", "BoltzTraP2, band interpolation and search for valleys (4 atoms, 3 bands, 195 irreducible k-points): 5 s on 4 vCPUs (AMD EPYC).", "Together these used 17 vCPU-minutes."]}}